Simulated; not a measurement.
{"property": "core-level binding energies and their shifts (XPS)", "surface": "bare Si(100), with buckled dimers (p(2×2))", "species": "MoO2Cl2 (dichlorodioxomolybdenum), adsorbed whole. 2 of its O are each bonded to 1 Si of the surface; 1 of its Cl is bonded to 1 Si of the surface.", "structure_from": "r²SCAN+rVV10 in our DFT code relaxed it, after a search with a learned potential. It's the lowest structure found in which the adsorbate stays whole, but the search also met a lower product of a reaction. In that functional it lies at -3.08 eV from the clean slab and the free adsorbate.", "series": ["Core levels after adsorption of compounds of Mo on bare Si(100), with buckled dimers (p(2×2)), changing the ligands", "Core levels after adsorption of MoO2Cl2 on the bare (100) faces of group IV, changing the crystal", "Core levels after adsorption of MoO2Cl2 on Si(100), changing how the surface is ended"], "slab": "The slab was cut from the bulk crystal, with 7 atomic layers and an H-capped back. The lowest 2 layers and their H are held. Here its cell has 56 Si, 16 H, Mo, 2 O and 2 Cl in all, on 1.18 nm², which makes 0.85 of the added species per nm². The p(2×2) buckling stands in for the real face's closely related c(4×2).", "definition": "A binding energy is the energy that takes one electron out of that atom's core shell, with the other electrons relaxed and the nuclei held, as in the main line of an X-ray photoelectron spectrum (XPS). It counts from the clean face's vacuum level, with the substrate's own lines held where they are on the clean face, as spectra are aligned in practice. A measured spectrum counts from the sample's Fermi level, and so lies several eV lower, so it's the distances between the lines here, the substrate's included, that compare with one. A shift is this line less the other, so that a positive one is a higher binding energy. Its initial-state part is the change in the depth of the shell's Kohn–Sham level without a hole, and its final-state part is the rest, which is negative where the hole is better screened. Satellites, multiplets and vibrations are left out.", "method": "Plane-wave PAW DFT in VASP 6.6.1, in r²SCAN, HSE06 and PBEsol, all on that one structure, with a cutoff of 450 eV, real-space projectors, Gaussian smearing of 0.05 eV, a shifted 2×2 mesh, and the Coulomb kernel cut off across the vacuum. The PAW files are Si_GW, H, Mo_sv, O and Cl_GW. Each energy is the difference of two self-consistent total energies, with and without the hole (ΔSCF). The hole is spherical and has no spin, and the rest of the core is frozen. The runs are spin-polarised, with the total moment held at 2 μB. The electron leaves the slab. Our own classical correction turns the thin slab, with a hole in every cell, into a thick solid with one hole. It treats the hole as a charge in a layered dielectric (after Komsa and Pasquarello, Phys. Rev. Lett. 110, 095505, 2013), whose permittivity is the slab's own answer to a field in r²SCAN. With a hole the bands' fillings are held, with few or no empty bands, so VASP's warnings of too few bands and of their order are expected. The energy is minimised until a step gains under 3 meV, or for at most 21 steps (twice, if those still gain over 30), in PBEsol from the ground state's orbitals, and then in each other functional from the last one's. That aims at the state which grows out of the ground state, though where the hole pulls an empty level down, electrons can drift into it. HSE06 took one point of that mesh, plus r²SCAN's change from there to the whole mesh. Charges are Bader's, from critic2, and count the hole's own. They're only a rough guide to a shift, since a hole makes its atom's basin swell, and the border between two atoms of one element moves easily. So a species' gain of Bader electrons overstates what the hole draws from the slab, most of all where its atom is bonded to the surface. A bond here is a distance within about 0.4 Å of the sum of two covalent radii.", "scale": "", "known_errors": "Our lab check was on bare and ended faces of Si, Ge, diamond and SiC, small organic molecules on Si and Ge, and bare III–V faces. r²SCAN missed 31 measured shifts between two lines of one element in one sample by 0.12 eV on average, or 25% of their mean size (HSE06 by 0.12 eV and PBEsol by 0.14 eV), and by 0.6 at most, and had the right sign in 24 of the 25 of 0.2 eV or more. It missed 6 distances between lines of unlike elements by 0.17 eV on average, or 0.06% (HSE06 by 0.16 eV and PBEsol by 0.24 eV), and by 0.3 at most. In a change of those from one species or surface to another it missed by 0.23 eV, or 25% of the changes' mean size. That met our own marks. It had no case like this one, with such a species on this sort of substrate, so these values' errors may be larger. A transition metal's own line in a compound is less sure: r²SCAN missed 6 measured shifts of Ti, Cr, Fe and Co between gases by 0.45 eV on average, or 18% (HSE06 by 0.30 eV). The scale of Mo is set in a metallic crystal, and carries over to other materials less well. On such scales r²SCAN's binding energies of gases were off from measurements by -0.1 to +0.1 eV for Sn, -1.2 to -0.3 eV for Ti, -1.1 to -0.3 eV for Cr, +0.3 to +0.4 eV for Fe and +0.2 to +0.9 eV for Co (at most 0.3%), and no other element was tested. A distance between such a line and another element's has that error too, and shifts between like compounds should be surer. On the molecules by which we chose the PAW files, r²SCAN's shifts differed on average from those of all-electron PySCF, whose whole core relaxes, by 0.17 eV for Mo (3%; 4 molecules; 0.04 eV in the final-state part alone), 0.09 eV for Cl (3%; 7 molecules; 0.03 eV in the final-state part alone), 0.03 eV for O (2%; 8 molecules; 0.05 eV in the final-state part alone) and 0.18 eV for Si (7%; 6 molecules; 0.11 eV in the final-state part alone). In tests on a few insulators and semiconductors, a line moved by 0.03 eV on average and 0.16 at most with the holes twice as far apart, at the same coverage (21 holes, in PBEsol); by 0.03 eV on average and 0.10 at most with a thicker slab (9 holes, in PBEsol); by 0.01 eV on average and 0.08 at most with a finer k-mesh (15 holes, in PBEsol); by 0.03 eV on average and 0.13 at most with a cutoff of 600 eV and exact projectors (9 holes, in r²SCAN). No shift of a surface species from a free molecule was checked against measurements, and such a one also has the error of the face's vacuum level. The lines are for this coverage, and include the field of the species in the other cells. In three PBEsol tests outside metals, a quarter of the coverage moved a line by 0.14 to 0.37 eV, or 14 to 27% of the species' change to the vacuum level. A line also depends on its structure: bonds 0.02 Å shorter moved one molecule's Hf 4f by 0.22 eV.", "substrate": {"about": "Its own lines are of a hole on one atom near the clean slab's middle, which is only 4 Å under its outermost atoms, moved by their initial-state shifts to the mean of that element's atoms there.", "binding_energy_eV": {"Si 2p3/2": {"r²SCAN": 104.24, "HSE06": 104.29, "PBEsol": 104.34}}, "standard_deviation_of_those_atoms'_levels_in_r²SCAN_eV": {"Si": 0.17}, "electronic_permittivity_in_the_slab's_middle_in_r²SCAN": 12.9, "change_of_the_vacuum_level_from_the_clean_face's_in_r²SCAN_eV": -0.02}, "lines": [{"line": "Mo 3d5/2", "atom": "Mo1", "which_is": "Mo in MoO2Cl2, bonded to 2 O and 2 Cl", "atoms_like_it_with_itself": 1, "bond_lengths_ang": {"O": [1.83, 1.89], "Cl": [2.25, 2.54]}, "height_over_the_clean_face's_outermost_heavy_atom_ang": 1.5, "doubt": "Its energy was slow to settle, probably as electrons drifted into a level that the hole pulls down. So every functional's value may include some or all of that transfer, and a measured line may be split, or lie higher. The atom has a moment, so its measured line is split by the hole's spin, and this is only about the mean of those parts.", "binding_energy_eV": {"r²SCAN": 235.04, "HSE06": 235.0, "PBEsol": 234.75}, "shifts": [{"from": "free MoO2Cl2's Mo bonded to 2 O and 2 Cl", "eV": {"r²SCAN": -4.58, "HSE06": -5.27, "PBEsol": -4.39}, "initial-state_part_in_r²SCAN_eV": -0.96, "final-state_part_in_r²SCAN_eV": -3.62}], "in_r²SCAN": {"bader_charge_without_and_with_the_hole_e": [1.96, 1.7], "species'_gain_of_bader_electrons_with_the_hole": 0.89, "moment_without_and_with_the_hole_muB": [1.6, 2.1], "correction_for_the_hole's_images_already_included_eV": 2.38}}, {"line": "Cl 2p3/2", "atom": "Cl2", "which_is": "Cl in MoO2Cl2, bonded to Mo, and to Si of the surface", "atoms_like_it_with_itself": 1, "bond_lengths_ang": {"Mo": [2.54], "surface Si": [2.27]}, "height_over_the_clean_face's_outermost_heavy_atom_ang": 1.4, "binding_energy_eV": {"r²SCAN": 204.8, "HSE06": 204.85, "PBEsol": 204.62}, "shifts": [{"from": "free MoO2Cl2's Cl bonded to Mo", "eV": {"r²SCAN": -1.75, "HSE06": -1.74, "PBEsol": -1.95}, "initial-state_part_in_r²SCAN_eV": 0.53, "final-state_part_in_r²SCAN_eV": -2.28}], "in_r²SCAN": {"bader_charge_without_and_with_the_hole_e": [-0.68, -0.06], "species'_gain_of_bader_electrons_with_the_hole": 0.34, "correction_for_the_hole's_images_already_included_eV": 2.55}}, {"line": "O 1s", "atom": "O3", "which_is": "O in MoO2Cl2, bonded to Mo, and to Si of the surface", "atoms_like_it_with_itself": 1, "bond_lengths_ang": {"Mo": [1.89], "surface Si": [1.68]}, "height_over_the_clean_face's_outermost_heavy_atom_ang": 1.1, "doubt": "Its energy was slow to settle, probably as electrons drifted into a level that the hole pulls down. So every functional's value may include some or all of that transfer, and a measured line may be split, or lie higher. ", "binding_energy_eV": {"r²SCAN": 536.22, "HSE06": 536.2, "PBEsol": 536.2}, "shifts": [{"from": "free MoO2Cl2's O bonded to Mo", "eV": {"r²SCAN": -2.18, "HSE06": -2.24, "PBEsol": -2.27}, "initial-state_part_in_r²SCAN_eV": -0.23, "final-state_part_in_r²SCAN_eV": -1.95}], "in_r²SCAN": {"bader_charge_without_and_with_the_hole_e": [-1.32, -0.84], "species'_gain_of_bader_electrons_with_the_hole": 0.4, "correction_for_the_hole's_images_already_included_eV": 2.52}}, {"line": "O 1s", "atom": "O4", "which_is": "O in MoO2Cl2, bonded to Mo, and to Si of the surface", "atoms_like_it_with_itself": 1, "bond_lengths_ang": {"Mo": [1.83], "surface Si": [1.74]}, "height_over_the_clean_face's_outermost_heavy_atom_ang": 0.9, "doubt": "Its energy was slow to settle, probably as electrons drifted into a level that the hole pulls down. So every functional's value may include some or all of that transfer, and a measured line may be split, or lie higher. ", "binding_energy_eV": {"r²SCAN": 536.26, "HSE06": 536.09, "PBEsol": 536.39}, "shifts": [{"from": "free MoO2Cl2's O bonded to Mo", "eV": {"r²SCAN": -2.13, "HSE06": -2.35, "PBEsol": -2.07}, "initial-state_part_in_r²SCAN_eV": 0.23, "final-state_part_in_r²SCAN_eV": -2.36}], "in_r²SCAN": {"bader_charge_without_and_with_the_hole_e": [-1.27, -0.83], "species'_gain_of_bader_electrons_with_the_hole": 0.52, "correction_for_the_hole's_images_already_included_eV": 2.4}}, {"line": "Cl 2p3/2", "atom": "Cl5", "which_is": "Cl in MoO2Cl2, bonded to Mo", "atoms_like_it_with_itself": 1, "bond_lengths_ang": {"Mo": [2.25]}, "height_over_the_clean_face's_outermost_heavy_atom_ang": 3.7, "doubt": "Its energy was slow to settle, probably as electrons drifted into a level that the hole pulls down. So every functional's value may include some or all of that transfer, and a measured line may be split, or lie higher. ", "binding_energy_eV": {"r²SCAN": 204.0, "HSE06": 203.86, "PBEsol": 203.9}, "shifts": [{"from": "free MoO2Cl2's Cl bonded to Mo", "eV": {"r²SCAN": -2.54, "HSE06": -2.73, "PBEsol": -2.67}, "initial-state_part_in_r²SCAN_eV": -0.38, "final-state_part_in_r²SCAN_eV": -2.16}], "in_r²SCAN": {"bader_charge_without_and_with_the_hole_e": [-0.47, 0.1], "species'_gain_of_bader_electrons_with_the_hole": 0.5, "correction_for_the_hole's_images_already_included_eV": 2.88}}, {"line": "Si 2p3/2", "atom": "Si6", "which_is": "surface Si bonded to 3 Si, and to Cl of the species", "atoms_like_it_with_itself": 1, "bond_lengths_ang": {"Si": [2.33, 2.35, 2.41], "species Cl": [2.27]}, "height_over_the_clean_face's_outermost_heavy_atom_ang": -0.5, "binding_energy_eV": {"r²SCAN": 105.21, "HSE06": 105.38, "PBEsol": 105.12}, "shifts": [{"from": "the substrate's own line", "eV": {"r²SCAN": 0.97, "HSE06": 1.08, "PBEsol": 0.78}, "initial-state_part_in_r²SCAN_eV": 0.97, "final-state_part_in_r²SCAN_eV": 0.0}], "in_r²SCAN": {"bader_charge_without_and_with_the_hole_e": [0.09, -0.75], "correction_for_the_hole's_images_already_included_eV": 2.38}}, {"line": "Si 2p3/2", "atom": "Si7", "which_is": "surface Si bonded to 3 Si, and to O of the species", "atoms_like_it_with_itself": 2, "bond_lengths_ang": {"Si": [2.34, 2.36, 2.5], "species O": [1.74]}, "height_over_the_clean_face's_outermost_heavy_atom_ang": -0.4, "binding_energy_eV": {"r²SCAN": 105.07, "HSE06": 105.13, "PBEsol": 105.08}, "shifts": [{"from": "the substrate's own line", "eV": {"r²SCAN": 0.82, "HSE06": 0.83, "PBEsol": 0.74}, "initial-state_part_in_r²SCAN_eV": 0.66, "final-state_part_in_r²SCAN_eV": 0.16}], "in_r²SCAN": {"bader_charge_without_and_with_the_hole_e": [0.58, -0.28], "range_of_the_like_atoms'_initial-state_shifts_from_this_one_eV": [0.0, 0.21], "correction_for_the_hole's_images_already_included_eV": 2.39}}], "agreement_of_the_functionals": {"shifts_whose_sign_they_agree_on": 7, "shifts_whose_sign_they_disagree_on": 0, "their_mean_span": "0.29 eV, or 14% of the shifts' mean size"}, "clean_face's_top_atoms'_binding_energies_in_r²SCAN_eV": ["Si bonded to 3 Si, 0.0 Å deep: 103.74", "Si bonded to 4 Si, 1.5 Å deep: 104.27", "Si bonded to 3 Si, 0.7 Å deep: 104.46"], "structure": {"about": "In Å, with z along the outward normal. The atoms with lines are numbered, and the rest of the species and the slab's nearest atoms follow.", "cell_ang": [[10.872, 0.0, 0.0], [0.0, 10.872, 0.0], [0.0, 0.0, 23.0]], "atoms": ["Mo1 0.00 0.00 0.00", "Cl2 -0.70 -2.44 -0.10", "O3 1.81 -0.35 -0.40", "O4 -0.50 1.65 -0.61", "Cl5 -0.41 -0.18 2.21", "Si6 -0.16 -3.58 -1.98", "Si7 -1.16 2.66 -1.86", "Si 2.51 -0.91 -1.82", "Si 0.79 -1.82 -3.16", "Si -2.18 0.95 -3.09", "Si -2.02 -4.70 -2.89", "Si 0.64 3.70 -2.97", "Si 1.51 -5.31 -1.80", "Si -2.82 4.46 -1.35", "Si 3.49 0.86 -3.02", "Si -0.67 5.02 -4.43", "Si 2.11 -3.18 -4.52", "Si -3.41 2.31 -4.50", "Si 4.24 -2.59 -1.79"]}, "run_times": ["the ground state of a slab in VASP, in PBEsol and then r²SCAN, with its answer to a field (77 atoms): 1,017 s on 16 vCPUs (AMD EPYC).", "the ground state of a slab in VASP, in PBEsol and then r²SCAN and then HSE06 (77 atoms): 1,290 s on 16 vCPUs (AMD EPYC).", "a core hole of a slab in VASP, in PBEsol and then r²SCAN, 7 runs (77 atoms): 433 to 1,060 s each on 16 vCPUs (AMD EPYC, Intel Xeon).", "a core hole of a slab in VASP, in PBEsol and then r²SCAN and then HSE06, 7 runs (77 atoms): 542 to 1,553 s each on 16 vCPUs (AMD EPYC, Intel Xeon).", "a core hole of a slab in VASP, in r²SCAN (77 atoms): 559 s on 16 vCPUs (Intel Xeon).", "a core hole of a slab in VASP, in r²SCAN and then HSE06 (77 atoms): 1,740 s on 16 vCPUs (AMD EPYC)."]}